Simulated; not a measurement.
{"formula": "CrAl10", "space_group": "Fd-3m", "property": "electric field gradients and quadrupole couplings", "method": {"name": "r²SCAN", "program": "dft", "known_error": "In our tests on 74 crystals, none a known magnet or with a U, 83 quadrupole couplings lay typically 10% from the measured ones, but small ones can be far off, and in four salts with nearly degenerate d orbitals Fe's Mössbauer splittings were mostly 1.6 to 3 times too large."}, "notes": ["The gradients are those of the magnetic state, whose order, uneven filling of the orbitals or slight distortion can give a site a gradient or an asymmetry that the structure's symmetry forbids. An NQR line leaves out the hyperfine field of that order, which would split it.", "The remaining notes are on the crystal's structure and ground state.", "r²SCAN puts the magnetic metals Cr, Fe and Co too low in energy beside many of their compounds, so one that has been made can seem unstable, most of all where that element is among its competing phases.", "r²SCAN can give a metal moments that are too large, or that the real one lacks, and can choose the wrong order."], "caution": "Some of these results are doubtful; see the notes after them.", "structure": {"origin_choice": 2, "cell": {"a": 14.267}, "sites": [["Cr", "16c", 0, 0, 0], ["Al", "16d", 0.5, 0.5, 0.5], ["Al", "48f", 0.263, 0.125, 0.125], ["Al", "96g", 0.0594, 0.0594, 0.8239]], "relaxed_in": "r²SCAN", "starting_structure": "a guess, made by putting other elements into another crystal's structure, and relaxing or resizing it with learned potentials"}, "values": {"sites": null}, "ground_state": {"method": "r²SCAN", "program": "dft", "energy_above_hull_meV_per_atom": 51, "magnetic_order": "ferromagnetic"}, "notes_on_the_results": {"notes": ["The gradients are for atoms at rest. Vzz is the tensor's principal value of largest size, in 10²¹ V/m², and η its asymmetry. C_Q is the size of eQVzz/h, for ²⁷Al, which has spin 5/2 and Q = +146.6 mb (Stone, IAEA, INDC(NDS)-0833, 2021). A site's number counts its element's sites in the structure's order. None is given as a value, since a gradient at Al didn't settle.", "The gradient at Al1 didn't settle, since its Vzz of about +0.46 changes by 0.13 on a coarser mesh of k-points.", "At Al2, Vzz = −3.46 along ⟨110⟩ (towards a neighbouring Cr) and η = 0.18, so ²⁷Al has C_Q = 12.3 MHz and its highest NQR line at 3.66 MHz.", "At Al3, Vzz = +1.39 along ⟨110⟩ and η = 0.70, so ²⁷Al has C_Q = 4.92 MHz and its highest NQR line at 1.37 MHz.", "By Löwdin's projections, Al2's p orbital along the axis of Vzz holds 0.82 electrons, and the two across it 0.66 each on average; Al3's p orbital along the axis of Vzz holds 0.68 electrons, and the two across it 0.72 each on average. These counts move charge from anions to cations, so they compare only between sites with like neighbours, and to about 0.03 electron. In our tests an imbalance of under 0.2 electron followed the gradient poorly.", "Vzz at other sites: Cr −2.34.", "At another element's site that isn't called unsure, a coarser mesh of k-points may change the gradient by up to a quarter, or by 0.04 × 10²¹ V/m² where it is small."]}, "run_times": {"this_property": ["r²SCAN single point with electric field gradients, 2 runs (44 atoms, spin-polarised): 37 s (4×4×4 k-mesh) and 40 s (5×5×5 k-mesh) on 16 vCPUs (AMD EPYC).", "r²SCAN single point (44 atoms, 128 k-points, spin-polarised): 50 s on 16 vCPUs (AMD EPYC).", "Together these used 34 vCPU-minutes."]}}